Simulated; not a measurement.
{"formula": "Ag2ReF7", "space_group": "C2/c", "property": "altermagnetism and spin splitting", "method": {"name": "r²SCAN", "program": "dft", "known_error": "Its classing of a given order agreed with a second analysis for all 137 antiferromagnets in our tests, so it is as sure as the calculated order and structure."}, "notes": ["The values leave out spin–orbit coupling.", "The remaining notes are on the crystal's structure and ground state.", "With spin–orbit coupling a gap in r²SCAN is usually too narrow, so it needn't be nearer the real one than the gap without.", "The magnetic orders were compared without spin–orbit coupling, which is strong on Re, and can change which is lowest.", "r²SCAN can choose the wrong magnetic order, or give one to a crystal that really has none."], "caution": "The crystal's structure or ground state is in some doubt; see the notes after the results.", "structure": {"cell": {"a": 12.986, "b": 6.303, "c": 8.854, "beta": 129.51}, "sites": [["Ag", "8f", 0.1883, 0.0696, 0.2729], ["Re", "4e", 0, 0.6118, 0.25], ["F", "4e", 0, 0.9209, 0.25], ["F", "8f", 0.0884, 0.3451, 0.0258], ["F", "8f", 0.1157, 0.3633, 0.3744], ["F", "8f", 0.161, 0.3137, 0.7885]], "relaxed_in": "r²SCAN", "starting_structure": "a calculated one from the Alexandria database"}, "values": {"is_altermagnet": false, "largest_spin_moment_within_a_sphere_μB": 0.97}, "ground_state": {"method": "r²SCAN", "program": "dft", "energy_above_hull_meV_per_atom": 4, "magnetic_order": "antiferromagnetic"}, "notes_on_the_results": {"notes": ["In the calculated order, spins are opposed in all of the Re–Re pairs at 4.65 Å and in all at 5.31 Å. The real crystal's pattern can be another.", "It isn't an altermagnet, since an inversion takes one spin's atoms to the other's, which makes the two spins' bands the same at every k-point. None of the orders that were searched is one.", "The remaining notes are on the crystal's structure and ground state.", "Without a U, the gap in r²SCAN of a compound with moments on an open d shell can be several times too narrow."]}}